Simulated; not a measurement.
{"formula": "TeO2", "space_group": "P4_12_12", "property": "surface energy and band edges", "of": {"face": "(0 0 1)", "termination": "O, with Te at 1.42 Å beneath it as cut"}, "method": {"name": "r²SCAN on a slab, with HSE06 for the band edges that are marked so", "program": "dft", "known_error": "In our tests on ten faces, ionisation energies were on average 0.4 eV off in HSE06 and 0.8 in r²SCAN, and up to 1.1 and 1.7 too low (MgO), and seven faces' affinities 0.3 and 0.4 eV off on average, and up to 0.9 and 1.2; the surface energy is untested."}, "notes": ["The cut isn't flat, but goes round some atoms.", "The cut breaks 8.5 Te–O (2.13 Å) bonds per nm², for the two new faces together.", "The slab is bare and stoichiometric. A learned potential (PET-OMat) chose its cut and starting positions, from which r²SCAN relaxed it, with its middle held. A reconstruction may have been missed.", "The values leave out spin–orbit coupling.", "The remaining notes are on the crystal's structure and ground state.", "The gap in r²SCAN is typically 20 to 30% too narrow, by our tests."], "caution": "Some of these results are doubtful; see the notes after them.", "structure": {"cell": {"a": 4.845, "c": 7.704}, "sites": [["Te", "4a", 0.0299, 0.0299, 0], ["O", "8b", 0.1389, 0.262, 0.184]], "relaxed_in": "r²SCAN", "starting_structure": "a calculated one from the Materials Project", "slab": {"atoms": 36, "thickness_A": 23.1, "surface_cell": {"a": 4.85, "b": 4.84, "gamma": 90.0}}}, "values": {"surface_energy_J_per_m2": 0.6, "ionisation_energy_eV": 6.19, "electron_affinity_eV": 2.76, "ionisation_energy_hse06_eV": 6.66, "electron_affinity_hse06_eV": 2.51, "gap_at_face_eV": 3.43, "tensile_surface_stress_averaged_over_directions_N_per_m": -0.2, "outer_atoms_move_out_from_slab_middle_A": {"O": -0.98}}, "ground_state": {"method": "r²SCAN", "program": "dft", "energy_above_hull_meV_per_atom": 0, "magnetic_order": "none"}, "notes_on_the_results": {"notes": ["Relaxing moves O atoms by up to 1.9 Å, so the values are of a face that has rearranged, and may no longer end as it was cut.", "The remaining notes are on the crystal's structure and ground state.", "The crystal's relaxation began in space group P2_12_12_1 with 12 atoms in the primitive cell, and ended within 0.03 Å of the higher symmetry of space group P4_12_12."]}, "run_times": {"this_property": ["The learned potential PET-OMat, first guess at the structure, which DFT may not use (12 atoms): 9 s on 4 vCPUs (AMD EPYC).", "The learned potential PET-OMat, screening and relaxations of candidate slabs, 3 runs (at most 128 atoms): from 59 s (1 face) to 8.1 min (14 faces) on 16 vCPUs (Intel Xeon), summing to 10 min.", "r²SCAN relaxation in a fixed cell, 6 runs (cell with vacuum): from 71 s (24 atoms, 16 k-points, 8 steps) to 8.6 min (60 atoms, 12 k-points, 7 steps) on 16 vCPUs, summing to 21 min.", "r²SCAN single point, 5 runs (cell with vacuum): from 18 s (36 atoms, 15 k-points) to 59 s (60 atoms, 15 k-points) on 16 vCPUs (AMD EPYC), summing to 2.9 min.", "r²SCAN single point, 7 runs: from 8 s (12 atoms, 75 k-points) to 42 s (24 atoms, 25 k-points, cell with vacuum) on 4 vCPUs (AMD EPYC), summing to 2.8 min.", "r²SCAN single point with band energies, 3 runs (cell with vacuum): from 75 s (36 atoms, 25 k-points, bands at 28 k-points) to 3.0 min (60 atoms, 15 k-points, bands at 18 k-points) on 16 vCPUs (AMD EPYC), summing to 7.0 min.", "r²SCAN single point with band energies, 2 runs (12 atoms, bands at 1 k-point): 7 s (32 k-points) and 9 s (54 k-points) on 4 vCPUs (AMD EPYC).", "HSE06 single point with band energies (12 atoms, 32 k-points, bands at 3 k-points): 21 s on 16 vCPUs (AMD EPYC).", "HSE06 single point, 3 runs (cell with vacuum): from 83 s (24 atoms, 9 k-points) to 5.5 min (36 atoms, 6 k-points) on 16 vCPUs, summing to 11 min.", "Together these used 14 vCPU-hours.", "These runs were for 3 cuts of its faces together."]}}